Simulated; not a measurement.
{"formula": "LaYSb", "space_group": "I4/mmm", "property": "Mössbauer parameters", "of": {"nucleus": "121Sb"}, "method": {"name": "r²SCAN+rVV10", "program": "dft", "known_error": "In our tests its isomer shifts missed 16 measured ones by 0.5 mm/s on average, and its quadrupole couplings missed 83 measured ones of various elements, three of them Sb's, by 10% in the median."}, "notes": ["The parameters are for atoms at rest. Velocities are for the γ ray of 37.13 keV. The coupling is eQVzz, for the ground level's tabulated quadrupole moment Q of −543 mb (Stone, IAEA, INDC(NDS)-0833, 2021).", "The hyperfine field rests on the calculated magnetic order, leaves out its orbital and dipolar parts, and isn't given as a value. At Sb in Pd₂MnSb it was 15% too large (Phys. Rev. C 13, OSTI 7362589).", "The isomer shift is against InSb, from the density at the nucleus by a straight line that is fitted to the measured shifts of 16 sites. In our tests that line put InSb itself at +0.47 mm/s, and not at zero. How well it ranks similar crystals hasn't been tested.", "Spin–orbit coupling is left out, which can move the gradients at and beside Sb. In our tests it moved some heavy elements' by next to nothing, and Bi's in Bi₂Se₃ by over half.", "The gradients are those of the magnetic state, whose order, uneven filling of the orbitals or slight distortion can give a site a gradient or an asymmetry that the structure's symmetry forbids."], "caution": "The crystal's structure or ground state is in some doubt; see the notes after the results.", "values": {"sites": {"Sb": {"isomer_shift_mm_per_s": 1.77, "quadrupole_coupling_mm_per_s": 0.3, "Vzz_1e21_V_per_m2": -0.68, "asymmetry": 0, "Vzz_axis": "along c (towards a neighbouring Y)", "contact_hyperfine_field_T": null}}}, "structure": {"cell": {"a": 4.452, "c": 17.725}, "sites": [["La", "4c", 0, 0.5, 0], ["Y", "4e", 0, 0, 0.1806], ["Sb", "4e", 0, 0, 0.355]], "relaxed_in": "r²SCAN+rVV10", "starting_structure": "a calculated one from the Alexandria database"}, "ground_state": {"method": "r²SCAN+rVV10", "program": "dft", "energy_above_hull_meV_per_atom": 23, "magnetic_order": "ferromagnetic", "kind_of_order_is_decided_in_this_method": false}, "notes_on_the_results": {"notes": ["At Sb the calculation gives a contact hyperfine field of −2.8 T, counted as positive along the crystal's net spin moment.", "By Löwdin's projections, Sb's valence shell holds 1.49 s and 3.86 p electrons, of which the p orbital along the axis of Vzz holds 1.27 electrons, and the two across it 1.30 each on average. These counts move charge from anions to cations, so they compare only between sites with like neighbours, and to about 0.03 electron. In our tests an imbalance of under 0.2 electron followed the gradient poorly. In a few test crystals an s electron was worth about −19 mm/s of shift, and a p electron +1.", "The remaining notes are on the crystal's structure and ground state.", "Another structure of this formula, one built by analogy with a form of LaScSb, in space group I4/mmm too but with its atoms arranged differently, lies 21 meV per atom below the crystal.", "The magnetic order is undecided, since the lowest states are too close to rank with confidence. DFT often gives a metal weak moments that the real one lacks, so this one's may not be real."]}, "run_times": {"this_property": ["r²SCAN+rVV10 single point with electric field gradients, 2 runs (6 atoms, spin-polarised): 26 s (1,125 k-points) and 38 s (2,352 k-points) on 16 vCPUs.", "r²SCAN+rVV10 single point (6 atoms, 512 k-points, spin-polarised): 2.4 min on 4 vCPUs (Intel Xeon).", "Together these used 27 vCPU-minutes."]}}